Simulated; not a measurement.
{"material": "amorphous SiO₂/largely crystalline HfO₂ with an oxide layer of 50% Na and 50% Zr", "family": "dipole layers between amorphous silica and largely crystalline hafnia", "design": {"dopant": "Zr", "codopant": "Na", "share": 50}, "added_cations_1e14_per_cm2": {"Na": 3.63, "Zr": 3.63}, "method": "Learned potentials made this structure. NEP89 quenched the two films, and PET-MAD relaxed them, and then, with every mass set to 25 u, melted the middle of the stack at 5000 K, held it at 3200 K for 4.5 ps, cooled it to 1400 K in 9 ps and then to 100 K, and relaxed it. r²SCAN at 500 eV (PAW, Γ point, dipole correction) then relaxed it for up to 12 steps, towards 0.12 eV/Å. Atoms tagged 0 stayed where the potentials put them, and those tagged 2 moved as one body. The undoped stacks' and crystalline oxides' values were calculated beforehand in the DFT code, with the same PAW files. A threshold shift is the vacuum step of a blank, which is the same stack with a layer of HfO₂, less this stack's.", "check_against_measurements": "This method missed its check: for six elements, differences between mean shifts were 0.32 V off, where 0.25 was allowed and predicting no change gives 0.44. That supports a large change's direction, and not its size. The other quantities are unchecked. No measured shift was compared for Na. No measured shift was compared for Zr.", "limits": "There is no silicon channel, gate metal or fixed charge, and the layer was put at the interface by hand. The potentials have no explicit long-range electrostatics. PET-MAD's energies favour large dipoles more than r²SCAN's do, so it probably exaggerates differences between layers. The slab's free faces can set its gap. The melt's height is fixed by an assumed volume for each oxide, which the added thickness mostly repeats.", "note": "This is one small glass. Its step scatters from glass to glass by 0.6 to 1.2 V, depending on the layer, so only the mean of many is a prediction. A state's shares are as the DFT code divides it among the atoms, and another division would give other shares.", "zero_of_the_shifts": "The blank only adds HfO₂ to HfO₂, which should shift nothing, yet its vacuum step lies 0.26 ± 0.05 V from that of the stack with no layer, for an unknown cause. So the zero of these shifts is unsure by about that much, and those from the blank were mostly more negative than the measured ones.", "threshold_shift_of_all_cells_V": {"mean": -0.966, "standard_error": 0.083, "cells": 127, "mean_from_the_stack_with_no_layer": -0.701}, "r2SCAN": {"vacuum_step_hafnia_less_silica_eV": -0.487, "slab_gap_eV": 4.503, "highest_filled_state_shares": {"Si": 0.0, "O": 0.95, "Hf": 0.05, "Zr": 0.0, "Na": 0.0}, "lowest_empty_state_shares": {"Si": 0.0, "O": 0.36, "Hf": 0.44, "Zr": 0.19, "Na": 0.01}, "threshold_shift_V": -1.04, "largest_force_left_eV_per_angstrom": 0.091, "dopants": {"Na": {"effective_coordination_number": 3.84, "oxygen_bond_angstrom": 2.365, "share_of_its_oxygens_on_Si": 0.2, "share_of_its_oxygens_on_Hf": 0.8}, "Zr": {"effective_coordination_number": 5.34, "oxygen_bond_angstrom": 2.092, "share_of_its_oxygens_on_Si": 0.21, "share_of_its_oxygens_on_Hf": 0.79}}, "Si_O_Si_bridges": 46, "oxygens_on_one_Si": 4, "O_O_bonds": 0}, "structure_from_the_learned_potentials": {"cell_angstrom": [10.5, 10.5, 29.0], "elements": "Si Si O O Si O Si O Si Si O O O O O O Si O O Si O O Si O O O O O Si O O O O Si O O Si Si O O Si O Si Si O O Si Si O O O O O O Si O O O O O O O Si O O Si O Si Si O O Si O O O Hf Hf O Hf Hf O Hf Hf O O O O O O Hf O O O O O O O O O Hf Hf O O O Hf Hf O O O Hf O O O O Hf O Hf O O Hf Hf O Hf Hf Hf Hf O O O O O Hf O Hf O O O O O Hf O O O Hf O O O O Zr O Na Na O Zr O Na Na Zr O O Zr O", "tags": "101011110001111000100001101100000001100111100011101010011100011000010001112212221112122122111221222121121112122221211122121121211122221121211122111111111111111111", "positions_angstrom": [[0.946, 4.112, 11.92], [3.743, 7.962, 6.267], [9.335, 7.538, 13.074], [6.683, 7.696, 8.162], [9.253, 6.299, 12.028], [1.231, 7.803, 9.613], [7.113, 0.138, 11.821], [2.72, 5.623, 9.308], [7.82, 4.75, 7.32], [2.595, 2.684, 7.597], [5.491, 1.182, 6.434], [10.122, 10.08, 12.971], [5.101, 5.299, 12.553], [6.055, 1.128, 12.598], [6.311, 10.033, 10.53], [7.615, 5.301, 8.839], [2.109, 6.927, 8.577], [10.08, 1.79, 8.433], [6.175, 6.759, 10.601], [6.416, 6.373, 9.047], [4.412, 10.348, 8.396], [3.906, 3.559, 7.916], [4.159, 0.345, 6.859], [8.468, 0.934, 11.392], [7.591, 9.562, 12.912], [9.396, 4.462, 7.157], [4.103, 2.894, 12.585], [4.237, 1.019, 10.696], [6.806, 7.455, 6.55], [1.114, 6.364, 7.445], [6.284, 1.548, 8.93], [2.072, 2.208, 9.033], [2.573, 7.153, 5.415], [4.028, 4.717, 9.037], [5.128, 5.672, 8.384], [0.396, 3.582, 10.458], [10.115, 8.034, 9.671], [6.64, 1.864, 7.364], [7.368, 5.939, 6.295], [2.438, 4.81, 11.865], [9.9, 0.13, 11.45], [10.405, 5.25, 12.426], [8.988, 9.049, 13.602], [9.496, 8.738, 6.622], [3.752, 9.564, 5.967], [1.523, 3.654, 6.923], [4.454, 1.334, 12.258], [0.595, 2.169, 9.666], [4.521, 4.074, 10.404], [0.493, 5.216, 5.227], [7.81, 5.525, 12.231], [6.892, 3.44, 7.087], [1.04, 2.915, 12.974], [9.544, 8.254, 8.184], [1.056, 6.641, 5.853], [9.433, 6.808, 10.495], [9.744, 9.346, 10.5], [0.558, 1.033, 10.821], [3.296, 7.754, 7.832], [2.926, 1.389, 6.706], [8.011, 1.134, 6.967], [0.297, 6.984, 17.76], [3.98, 4.357, 11.901], [10.473, 7.84, 5.67], [5.292, 7.533, 5.935], [9.605, 1.288, 6.939], [10.063, 10.273, 6.557], [5.304, 0.447, 9.607], [0.107, 3.94, 6.219], [7.954, 8.522, 6.08], [10.096, 2.412, 5.831], [6.335, 6.277, 12.144], [5.713, 5.749, 20.061], [5.349, 7.303, 17.988], [1.883, 3.985, 21.956], [8.602, 0.484, 23.338], [10.121, 0.465, 19.59], [4.601, 7.49, 21.762], [3.356, 0.486, 23.347], [6.016, 2.236, 22.237], [3.217, 4.12, 14.688], [1.821, 5.677, 18.39], [2.662, 0.973, 17.339], [9.853, 3.988, 21.752], [0.502, 3.966, 17.93], [9.852, 0.487, 21.755], [4.652, 2.24, 23.714], [3.603, 2.043, 18.99], [4.601, 0.49, 21.76], [0.769, 5.736, 22.237], [6.176, 2.594, 15.85], [3.296, 4.49, 17.641], [3.153, 5.551, 19.946], [9.85, 7.487, 21.752], [1.882, 7.488, 21.957], [0.522, 2.237, 20.204], [9.9, 2.239, 23.712], [7.46, 9.237, 23.761], [7.459, 5.732, 23.766], [9.942, 7.635, 19.465], [6.016, 9.236, 22.239], [8.202, 4.415, 18.612], [8.144, 6.978, 19.506], [2.209, 2.236, 23.773], [10.123, 2.226, 16.807], [6.96, 6.025, 18.323], [5.85, 9.21, 16.107], [2.21, 9.237, 23.772], [8.762, 3.487, 16.183], [3.354, 7.486, 23.349], [7.131, 0.486, 21.946], [4.602, 3.994, 21.762], [1.881, 0.486, 21.959], [0.746, 0.728, 17.974], [0.769, 2.236, 22.241], [3.889, 10.124, 18.271], [4.591, 3.945, 16.119], [5.766, 4.073, 17.999], [9.901, 9.232, 23.712], [8.605, 7.483, 23.338], [9.856, 3.846, 19.601], [7.458, 2.234, 23.76], [5.124, 0.55, 19.544], [4.365, 7.311, 19.72], [0.768, 9.236, 22.24], [3.882, 8.556, 16.85], [7.132, 3.986, 21.947], [0.577, 9.238, 20.143], [5.874, 2.386, 20.137], [6.58, 0.636, 18.105], [7.128, 7.484, 21.954], [3.354, 3.986, 23.348], [9.9, 5.734, 23.709], [8.604, 3.984, 23.336], [7.645, 7.189, 16.739], [3.744, 1.976, 16.025], [4.651, 5.737, 23.724], [9.026, 2.052, 18.715], [2.208, 5.737, 23.768], [4.414, 3.873, 19.528], [9.053, 9.417, 18.537], [8.602, 0.888, 16.442], [4.653, 9.239, 23.718], [6.014, 5.734, 22.245], [8.881, 9.058, 15.195], [2.521, 9.811, 16.176], [2.828, 7.524, 18.32], [6.055, 5.227, 15.524], [7.729, 9.651, 16.949], [0.413, 5.701, 20.019], [9.472, 5.661, 16.418], [5.36, 0.637, 14.995], [3.534, 0.69, 13.387], [7.251, 2.619, 17.5], [4.105, 7.23, 15.436], [7.438, 3.708, 14.291], [0.426, 9.031, 16.465], [2.494, 2.35, 14.269], [1.183, 1.838, 15.697], [6.342, 7.376, 13.292], [6.069, 7.179, 15.264], [5.524, 9.136, 20.151]]}, "structure_after_r2SCAN": {"cell_angstrom": [10.5, 10.5, 29.0], "elements": "Si Si O O Si O Si O Si Si O O O O O O Si O O Si O O Si O O O O O Si O O O O Si O O Si Si O O Si O Si Si O O Si Si O O O O O O Si O O O O O O O Si O O Si O Si Si O O Si O O O Hf Hf O Hf Hf O Hf Hf O O O O O O Hf O O O O O O O O O Hf Hf O O O Hf Hf O O O Hf O O O O Hf O Hf O O Hf Hf O Hf Hf Hf Hf O O O O O Hf O Hf O O O O O Hf O O O Hf O O O O Zr O Na Na O Zr O Na Na Zr O O Zr O", "tags": "101011110001111000100001101100000001100111100011101010011100011000010001112212221112122122111221222121121112122221211122121121211122221121211122111111111111111111", "positions_angstrom": [[0.936, 4.068, 11.924], [3.743, 7.962, 6.267], [9.34, 7.498, 13.025], [6.683, 7.696, 8.162], [9.263, 6.262, 11.989], [1.239, 7.822, 9.6], [7.082, 0.08, 11.816], [2.721, 5.625, 9.307], [7.82, 4.75, 7.32], [2.595, 2.684, 7.597], [5.491, 1.182, 6.434], [10.052, 10.047, 13.002], [5.13, 5.196, 12.543], [6.011, 1.036, 12.612], [6.3, 10.004, 10.501], [7.615, 5.301, 8.839], [2.109, 6.927, 8.577], [10.08, 1.79, 8.433], [6.158, 6.738, 10.607], [6.416, 6.373, 9.047], [4.412, 10.348, 8.396], [3.906, 3.559, 7.916], [4.159, 0.345, 6.859], [8.43, 0.9, 11.41], [7.544, 9.456, 12.856], [9.396, 4.462, 7.157], [4.086, 2.823, 12.596], [4.228, 0.996, 10.692], [6.806, 7.455, 6.55], [1.114, 6.364, 7.445], [6.284, 1.548, 8.93], [2.072, 2.208, 9.033], [2.573, 7.153, 5.415], [4.028, 4.717, 9.037], [5.128, 5.672, 8.384], [0.393, 3.557, 10.452], [10.119, 8.028, 9.672], [6.64, 1.864, 7.364], [7.368, 5.939, 6.295], [2.439, 4.741, 11.874], [9.866, 0.1, 11.476], [10.417, 5.228, 12.401], [8.925, 8.969, 13.597], [9.496, 8.738, 6.622], [3.752, 9.564, 5.967], [1.523, 3.654, 6.923], [4.415, 1.264, 12.27], [0.593, 2.142, 9.675], [4.499, 4.035, 10.392], [0.493, 5.216, 5.227], [7.824, 5.482, 12.164], [6.892, 3.44, 7.087], [0.981, 2.86, 12.965], [9.544, 8.254, 8.184], [1.056, 6.641, 5.853], [9.452, 6.774, 10.455], [9.726, 9.324, 10.512], [0.526, 1.001, 10.827], [3.296, 7.754, 7.832], [2.926, 1.389, 6.706], [8.011, 1.134, 6.967], [0.091, 6.727, 17.817], [3.977, 4.277, 11.903], [10.473, 7.84, 5.67], [5.292, 7.533, 5.935], [9.605, 1.288, 6.939], [10.063, 10.273, 6.557], [5.301, 0.446, 9.607], [0.107, 3.94, 6.219], [7.954, 8.522, 6.08], [10.096, 2.412, 5.831], [6.343, 6.21, 12.139], [5.504, 5.49, 20.068], [5.154, 7.058, 18.001], [1.642, 3.72, 21.985], [8.362, 0.218, 23.367], [9.946, 0.21, 19.608], [4.36, 7.224, 21.792], [3.115, 0.221, 23.377], [5.776, 1.97, 22.266], [3.12, 3.95, 14.721], [1.622, 5.424, 18.442], [2.491, 0.74, 17.325], [9.613, 3.723, 21.781], [0.32, 3.711, 17.98], [9.612, 0.221, 21.785], [4.411, 1.974, 23.743], [3.406, 1.79, 18.994], [4.361, 0.224, 21.789], [0.529, 5.471, 22.267], [6.024, 2.377, 15.872], [3.113, 4.261, 17.672], [2.934, 5.298, 19.99], [9.61, 7.222, 21.782], [1.641, 7.222, 21.987], [0.314, 1.98, 20.234], [9.659, 1.973, 23.741], [7.219, 8.972, 23.791], [7.218, 5.466, 23.796], [9.716, 7.374, 19.511], [5.776, 8.971, 22.269], [8.015, 4.175, 18.615], [7.913, 6.731, 19.515], [1.968, 1.971, 23.802], [9.969, 1.996, 16.824], [6.754, 5.782, 18.314], [5.684, 8.988, 16.14], [1.97, 8.971, 23.801], [8.609, 3.251, 16.21], [3.114, 7.221, 23.379], [6.891, 0.22, 21.975], [4.361, 3.728, 21.791], [1.641, 0.221, 21.989], [0.579, 0.487, 17.985], [0.528, 1.97, 22.27], [3.73, 9.897, 18.241], [4.451, 3.724, 16.184], [5.576, 3.789, 18.053], [9.66, 8.967, 23.741], [8.365, 7.217, 23.368], [9.651, 3.591, 19.633], [7.218, 1.968, 23.79], [4.93, 0.291, 19.557], [4.167, 7.051, 19.738], [0.527, 8.97, 22.27], [3.698, 8.312, 16.855], [6.891, 3.721, 21.976], [0.366, 8.979, 20.172], [5.65, 2.127, 20.174], [6.41, 0.393, 18.144], [6.888, 7.218, 21.983], [3.114, 3.72, 23.378], [9.66, 5.468, 23.738], [8.364, 3.718, 23.366], [7.489, 7.039, 16.784], [3.593, 1.767, 16.028], [4.411, 5.471, 23.753], [8.844, 1.808, 18.746], [1.968, 5.471, 23.798], [4.206, 3.613, 19.568], [8.864, 9.174, 18.57], [8.436, 0.664, 16.48], [4.413, 8.973, 23.747], [5.774, 5.468, 22.274], [8.751, 8.9, 15.18], [2.346, 9.579, 16.166], [2.644, 7.267, 18.321], [5.944, 5.052, 15.678], [7.566, 9.421, 16.981], [0.191, 5.442, 20.062], [9.292, 5.432, 16.466], [5.214, 0.422, 15.022], [3.465, 0.595, 13.356], [7.095, 2.367, 17.533], [3.973, 7.04, 15.399], [7.279, 3.521, 14.374], [0.259, 8.766, 16.518], [2.385, 2.2, 14.287], [1.039, 1.685, 15.693], [6.338, 7.25, 13.341], [5.936, 6.997, 15.295], [5.29, 8.876, 20.17]]}, "run_times": ["melt and quench of 2 cells with the learned potential PET-MAD, 64 runs (162 atoms): 2,088 to 6,656 s each on 4 vCPUs (AMD EPYC, Intel Xeon).", "r²SCAN relaxation, 127 runs (162 atoms): 109 to 982 s each on 16 vCPUs (AMD EPYC, Intel Xeon).", "HSE06 single point, 4 runs (162 atoms): 477 to 1,001 s each on 16 vCPUs (AMD EPYC, Intel Xeon)."]}